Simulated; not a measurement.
{"formula": "Sr2AlNbO6", "space_group": "Fm-3m", "property": "point defect", "of": {"defect": "La on Sr's site"}, "method": {"name": "HSE06 supercell at one k-point, with the atoms held where r²SCAN left them after a search in PBEsol, and corrected for its size", "program": "VASP 6.6.1, with our DFT code for the band gap and the permittivities, and pydefect 0.10.1 for the correction"}, "notes": ["Charges from +1 to −1 were calculated, in a supercell of 60 atoms whose images lie 9.5 Å apart. There, at one mean-value k-point, away from Γ, VASP relaxed ten defect structures with PBEsol, and then, with r²SCAN, the best at each charge that the defect held. A relaxation stops, often at its first step in the second functional, once it is predicted to gain under 4 meV more in the first or 8 meV in the second, and that gain is counted. One that runs out of steps may have up to 50 meV left. The size correction (after Kumagai and Oba) uses a static permittivity of 26.", "Only the nearest neighbours are listed, so longer bonds may be left out.", "In such a compound of Nb, HSE06's gap may be too wide as well as too narrow, and the levels' depths err with it.", "The remaining notes are on the crystal's structure and ground state.", "In a wide-gap oxide of Ti, V, Nb, Ta, Mo or W, the gap in r²SCAN is typically 0 to 15% below the measured edge of absorption, by our tests."], "caution": "Some of these results are doubtful; see the notes after them.", "structure": {"cell": {"a": 7.788}, "sites": [["Sr", "8c", 0.25, 0.25, 0.25], ["Al", "4a", 0, 0, 0], ["Nb", "4b", 0.5, 0.5, 0.5], ["O", "24e", 0.2455, 0, 0]], "relaxed_in": "r²SCAN", "starting_structure": "a calculated one from the Materials Cloud three-dimensional crystals database, as copied in the data set Massive Atomic Diversity"}, "values": {"host_band_gap_eV": 4.51, "stable_charges": [1, 0], "further_charges_may_be_stable": true, "transition_levels": [{"charges": "+1/0", "above_valence_band_eV": 4.12, "below_conduction_band_eV": 0.39}]}, "ground_state": {"method": "r²SCAN", "program": "our DFT code", "energy_above_hull_meV_per_atom": 0, "magnetic_order": "none"}, "notes_on_the_results": {"notes": ["VASP then ran HSE06 on two of the defect's structures and on the perfect cell, with the atoms held. Those are the states that were stable in r²SCAN or might become so, with any other spin that lay lowest in PBEsol but that neither of the two could hold, and the hybrid hasn't tested any other charge. The valence-band top is the perfect cell's highest level, moved by r²SCAN's step from its k-point to the true top, and the gap of 4.5 eV is HSE06's by our DFT code.", "As the Fermi level rises through the gap, the defect's charge goes from +1 to 0. (+1/0) lies 4.12 eV above the valence-band top and 0.39 eV below the conduction-band bottom. No negative state was found to be stable in the gap (but no starting structure put a second electron into the first one's distortion).", "Counting from the valence-band top, the study from r²SCAN's energies, in the same gap, has (+1/0) at 3.95 eV. That study's energy at a charge of 0 isn't plain r²SCAN's, whose self-interaction tends to spread a carrier. The trapped electron's energy is taken from its orbital, as calculated in the same structure without that carrier.", "At a charge of +1, it has 12 O at 2.68 to 2.73 Å, where Sr had 12 O at 2.75 Å. At a charge of 0, with one unpaired electron and 81% of the atoms' spin on one Nb, it has 12 O at 2.48 to 2.91 Å, where Sr had 12 O at 2.75 Å.", "With self-interaction taken out, the study in r²SCAN traps an electron 0.56 eV from the conduction-band bottom, at a charge of 0. Methods can differ by half an eV or more on such a carrier, even on one structure.", "Where La has a partly filled d or f shell, its levels are less sure, since its structures and spins come from semilocal functionals, and a hybrid too can misplace such a shell. At a charge of −1 the extra electrons spread widely from each of the search's usual starting structures that settled in PBEsol, whose conduction band lies too low. So four distorted starting structures were relaxed again at a k-point where that band lies 0.05 eV higher. None gave a settled structure with those electrons localised in the gap. A DX centre isn't ruled out."], "on_the_method": {"known_error": "Twenty donors' levels were 0.13 eV from measured ones on average, but the eight deeper than 0.1 eV were 0.3 off and the worst 1.2."}}, "run_times": {"this_property": ["Our DFT code, r²SCAN single point (10 atoms, 4×4×4 k-mesh): 4 s on 4 vCPUs (Intel Xeon 6975P-C).", "Our DFT code, HSE06 single point (10 atoms, 4×4×4 k-mesh): 8 s on 16 vCPUs (Intel Xeon).", "Our DFT code, r²SCAN single point with band energies (10 atoms, 6×6×6 k-mesh, bands at 4 k-points): 6 s on 4 vCPUs (Intel Xeon 6975P-C).", "Our DFT code, r²SCAN DFPT Γ-point phonons, permittivity and Born charges with their ground state (10 atoms, 4×4×4 k-mesh, further k-points of its own for the field's response): 24 s on 4 vCPUs (AMD EPYC).", "pydefect, finite-size charge corrections, 14 runs: 2 to 4 s each on 4 vCPUs (AMD EPYC), summing to 33 s.", "Its runs, timed or not, include those on the perfect crystal, and the semilocal search for the defect's structures."]}}